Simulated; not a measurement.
{"formula": "RbCoF3", "space_group": "Cmcm", "property": "electronic permittivity and Born charges", "method": {"name": "HSE06 perturbation theory, with the ions held, on the structure from r²SCAN+U (U = 2.3 eV on Co), in its magnetic order", "program": "dft", "known_error": "In our tests of HSE06 on 15 magnetic insulators, beside four in which it gave no value or didn't finish, the electronic permittivity was typically 6% from the measured one, and no crystal's mean error was much over 10%, except in two compounds of Eu, whose values were 20 and 51% too high."}, "notes": ["The indices and the reflectance, at normal incidence, hold well below the gap and above the vibrations, and the polarisability is by Clausius and Mossotti's relation. A single permittivity is a mean over directions, and the single index and the reflectance follow from the mean electronic permittivity. The principal indices are listed lowest first, and the birefringence is their spread.", "Tensors have x along a and y in the plane of a and b, and a Born tensor is that of the atom at its site's listed position, with a row for each direction of the field. An element's sites are numbered in the structure's order.", "The structure's stability wasn't tested in HSE06.", "The remaining notes are on the crystal's structure and ground state.", "The crystal's structure is within 0.1 Å of space group P6_3/mmc.", "In our tests on five chlorides and bromides, the gap in r²SCAN with a U was up to 1.5 eV too narrow. We have tested no fluoride, whose gap may be several eV too narrow.", "r²SCAN+U can choose the wrong magnetic order, or give one to a crystal that really has none.", "With a U, an order of the d orbitals can distort a crystal far more than it really does."], "values": {"electronic_permittivity": 2.3, "refractive_index": 1.52, "principal_refractive_indices": [1.512, 1.515, 1.521], "birefringence": 0.009, "reflectance_below_the_gap": 0.042, "electronic_polarisability_Å3_per_formula_unit": 5.26, "electronic_permittivity_tensor": [[2.3, 0, 0], [0, 2.29, 0], [0, 0, 2.31]], "born_charges_e": [{"site": "Rb1", "mean": 1.25, "tensor": [[1.27, 0, 0], [0, 1.27, 0], [0, 0, 1.21]]}, {"site": "Rb2", "mean": 1.27, "tensor": [[1.29, 0, 0], [0, 1.27, 0], [0, -0.01, 1.25]]}, {"site": "Co1", "mean": 2.33, "tensor": [[2.33, 0, 0], [0, 2.33, 0], [0, 0, 2.32]]}, {"site": "Co2", "mean": 2.18, "tensor": [[2.08, 0, 0], [0, 2.12, -0.03], [0, -0.04, 2.34]]}, {"site": "F1", "mean": -1.12, "tensor": [[-0.85, 0, 0], [0, -1.22, 0], [0, 0, -1.28]]}, {"site": "F2", "mean": -1.19, "tensor": [[-0.86, 0, 0], [0, -1.53, -0.42], [0, -0.41, -1.16]]}, {"site": "F3", "mean": -1.13, "tensor": [[-1.14, -0.12, 0], [-0.12, -0.98, 0], [0, 0, -1.27]]}, {"site": "F4", "mean": -1.18, "tensor": [[-1.37, -0.28, -0.38], [-0.28, -1.04, -0.21], [-0.37, -0.21, -1.14]]}]}, "measured": ["Measured on RbCoF3 (Pm-3m): electronic permittivity 2.18 (infrared reflectivity fit).", "Measured on RbCoF3 (Pm-3m): refractive index 1.511 (at 589 nm).", "Measured on RbCoF3 (Pm-3m): refractive index 1.504 (powder, at 589 nm, grain immersion)."], "structure": {"cell": {"a": 5.903, "b": 10.235, "c": 14.494}, "sites": [["Rb", "4c", 0, 0.0007, 0.25], ["Rb", "8f", 0, 0.3323, 0.0937], ["Co", "4a", 0, 0, 0], ["Co", "8f", 0, 0.3339, 0.6549], ["F", "4c", 0, 0.5164, 0.25], ["F", "8f", 0, 0.1654, 0.5801], ["F", "8g", 0.2273, 0.7403, 0.25], ["F", "16h", 0.2492, 0.0843, 0.0788]], "relaxed_in": "r²SCAN+U (U = 2.3 eV on Co)", "starting_structure": "a calculated one from the Materials Project"}, "ground_state": {"method": "r²SCAN+U", "program": "dft", "energy_above_hull_meV_per_atom": 9, "magnetic_order": "ferrimagnetic"}, "notes_on_the_results": {"notes": ["The remaining notes are on the crystal's structure and ground state.", "The crystal's relaxation began in space group P6_3/mmc with 30 atoms in the primitive cell, and didn't keep that symmetry.", "The crystal lies 9 meV per atom above another structure of this formula, one built by analogy with a form of NaCoF₃, in space group Pm-3m."]}, "run_times": {"this_property": ["HSE06 single point (30 atoms, 9 k-points, spin-polarised): 3.3 min on 16 vCPUs (Intel Xeon).", "HSE06 DFPT permittivity and Born charges with their ground state (30 atoms, 9 k-points, further k-points of its own for the field's response, spin-polarised): 14 min on 32 vCPUs (Intel Xeon).", "Together these used 8.5 vCPU-hours."]}}